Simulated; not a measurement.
{"formula": "Na4Mg(SCN)6", "space_group": "P-31c", "property": "band gap under pressure", "method": {"name": "r²SCAN, from cells of slightly less and more volume with the shape and atoms relaxed, at 0 K", "program": "dft", "known_error": "In our tests of r²SCAN on nine mostly stiff crystals without moments, the gap's dE/d ln V was on average 1.0 eV from the measured one and its dE/dP 7 meV per GPa, though a soft crystal's error per GPa can be many times that."}, "notes": ["The remaining notes are on the crystal's structure and ground state.", "The gap in r²SCAN is typically 20 to 30% too narrow, by our tests."], "caution": "Some of these results are doubtful; see the notes after them.", "structure": {"cell": {"a": 8.609, "c": 13.839}, "sites": [["Na", "2b", 0, 0, 0], ["Na", "2c", "1/3", "2/3", 0.25], ["Na", "4f", "1/3", "2/3", 0.5252], ["Mg", "2d", "2/3", "1/3", 0.25], ["C", "12i", 0.0036, 0.3438, 0.1356], ["N", "12i", 0.1309, 0.4695, 0.6565], ["S", "12i", 0.1608, 0.3529, 0.3918]], "relaxed_in": "r²SCAN", "starting_structure": "a measured one from the Crystallography Open Database"}, "values": {"gap_slope_with_pressure_meV_per_GPa": null, "gap_slope_with_log_volume_eV": null, "least_direct_gap_slope_with_log_volume_eV": null, "hydrostatic_bulk_modulus_GPa": 13.5}, "ground_state": {"method": "r²SCAN", "program": "dft", "energy_above_hull_meV_per_atom": 93, "band_gap_eV": 4.9, "magnetic_order": "none"}, "notes_on_the_results": {"notes": ["With 2% less and more volume (steps of 0.02 in ln V), and the shape and atoms relaxed, the pressure changes by +0.29 and −0.25 GPa, which is a bulk modulus of 13.5 GPa. Each 1% of volume changes a by 0.36% and c by 0.27%.", "The r²SCAN gap changes by −7 meV when squeezed and by −39 meV when stretched. Those make no single slope. The squeezed side alone gives a dE/d ln V of 0.37 eV and the stretched side −1.95, and neither counts as a result.", "The least direct gap changes by −14 meV when squeezed and by +5 meV when stretched. Those make no single slope. The squeezed side alone gives a dE/d ln V of 0.68 eV and the stretched side 0.27, and neither counts as a result."]}, "run_times": {"this_property": ["r²SCAN relaxation in a fixed cell, 7 runs (46 atoms, 48 k-points): from 14 s (2 steps) to 24 s (4 steps) on 16 vCPUs (AMD EPYC), summing to 2.1 min.", "r²SCAN single point with band energies, 3 runs (46 atoms): from 9 s (12 k-points, bands at 11 k-points) to 17 s (18 k-points, bands at 12 k-points) on 16 vCPUs, summing to 38 s.", "Together these used 44 vCPU-minutes."]}}